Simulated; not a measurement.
{"formula": "BN", "space_group": "P6_3mc", "property": "electric field gradients and quadrupole couplings", "method": {"name": "r²SCAN", "program": "dft", "known_error": "In our tests on 74 crystals, 83 quadrupole couplings of various elements lay typically 10% from the measured ones, and within 25% four times in five, though small ones can be far off."}, "notes": ["The gradients are for atoms at rest. Vzz is the tensor's principal value of largest size. A coupling is the size of eQVzz/h, for the isotope's tabulated quadrupole moment Q (Stone, IAEA, INDC(NDS)-0833, 2021).", "The remaining notes are on the crystal's structure and ground state.", "The gap in r²SCAN is typically 20 to 30% too narrow, by our tests."], "values": {"sites": {"B": {"Vzz_1e21_V_per_m2": 0.078, "asymmetry": 0.0, "Vzz_axis": "along c (towards a neighbouring N)", "isotope": "11B", "quadrupole_coupling_size_MHz": 0.077, "highest_NQR_line_MHz": 0.038}, "N": {"Vzz_1e21_V_per_m2": 0.45, "asymmetry": 0.0, "isotope": "14N", "quadrupole_coupling_size_MHz": 0.225, "highest_NQR_line_MHz": 0.169}}}, "measured": ["Measured on BN (P63/mmc): quadrupole coupling 2.922 MHz (for B, for ¹¹B, at room temperature, by nuclear quadrupole resonance, on a flake about 30 nm thick)."], "structure": {"cell": {"a": 2.544, "c": 4.208}, "sites": [["B", "2b", "1/3", "2/3", 0], ["N", "2b", "1/3", "2/3", 0.3746]], "relaxed_in": "r²SCAN", "starting_structure": "a calculated one from the Materials Project"}, "ground_state": {"method": "r²SCAN", "program": "dft", "energy_above_hull_meV_per_atom": 78, "magnetic_order": "none"}, "notes_on_the_results": {"notes": ["By Löwdin's projections, B's p orbital along the axis of Vzz holds 0.65 electrons, and the two across it 0.65 each on average. These counts move charge from anions to cations, so they compare only between sites with like neighbours, and to about 0.03 electron. So small an imbalance says little about the gradient.", "The remaining notes are on the crystal's structure and ground state.", "The crystal lies 78 meV per atom above another structure of this formula, a measured one (COD 9008997) in space group P6_3/mmc, whose strongest bonds, judged by their lengths, form layers."]}, "run_times": {"this_property": ["r²SCAN single point with electric field gradients (4 atoms, 2,025 k-points): 2 s on 4 vCPUs (AMD EPYC).", "r²SCAN single point (4 atoms, 2,025 k-points): 3 s on 4 vCPUs (AMD EPYC).", "Together these used 20 vCPU-seconds."]}}